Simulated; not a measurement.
{"film": "amorphous In–Ga–Zn oxide (In:Ga:Zn = 1:1:2)", "defect": "an oxygen vacancy", "method": "Plane-wave PAW DFT in VASP 6.6.1, with the potentials In_d, Ga_d_GW, Zn, O and H, at 450 eV, in a periodic amorphous cell of about 72 metal atoms, made self-consistent at the one k-point (¼, ¼, ¼). Each run begins with a rough one in PBEsol, which in a charged cell gives a BRMIX warning, as it starts from neutral atoms. Every run is a single point at a structure that r²SCAN relaxed in our DFT code, in a cell that a learned potential had quenched. A defect's structure is a minimum from a search about one site. It needn't be the lowest there, nor its charge the stable one. The cell has one defect for about 100 O, and a uniform background cancels any charge. Its O are matched to the perfect film's by the least movement, which also names any vacant site, and a distance from the defect is from the nearest of that site and its H. r²SCAN and LAK are meta-GGAs, and HSE06 is a screened hybrid. A shift is a core electron's binding energy, as XPS sees it, less its element's mean in the perfect cell. An initial-state shift has no hole, and is that of the depth of r²SCAN's 1s level, for the metals too. A shift with the hole comes from the cost in total energy of taking an electron from one atom's O 1s, In 3d, Ga 2p or Zn 2p shell and out of the cell, while the valence electrons relax, without spin, and the atoms and the other core electrons are held. That cost less the 1s level's depth is set against its mean over eight O, or two atoms of that metal, drawn at random from the perfect cell, and the difference is added to the initial-state shift. A defect's cell is aligned with the perfect one on the levels of the half of the atoms that lie furthest from the defect. The atoms described are any hydroxyl's O, the nearest metal to any H on metal and, where electrons are trapped, the nearby metal or pair of metals whose spheres gain most s electrons in r²SCAN. Beside an H, those must also match the metals that hold the electrons in our DFT code. If that leaves no O or no metal, the most changed one is added, which is that within 4 Å whose 1s level the defect moves most, up or down. In, Ga and Zn count as bonded to O within 2.65, 2.35 and 2.5 Å, and to H within 2.45, 2.2 and 2.25, and H to O within 1.3.", "film's_making": "The film is modelled by 8 cubic, periodic and stoichiometric cells of 162 atoms, with no surface and no hydrogen of their own. A learned potential cooled each from a melt, at 30 K/ps from 1,900 to 700 K, at no pressure. Most compositions were cooled more slowly, but those like this one then tend to crystallise. r²SCAN relaxed the cells to zero pressure, though a cube keeps a shear stress of about 1 GPa, and aged them: it put a vacancy (neutral, and +2) or a proton at each O, or a hydride beside each metal atom, relaxed, undid that and relaxed again, and kept any form that was over 0.04 eV lower with no O–O or metal–metal bond. A wider search can still find lower ones. A sputtered or ALD film isn't made so, and its structure may differ.", "known_errors": "An initial-state shift can have the wrong sign beside a defect: in our first 450 or so defects, r²SCAN's hole added 0.4 to 1.0 eV at a hydroxyl, and took 0.3 to 1.0 eV from a metal with trapped electrons, 0.2 ± 0.1 from a hydride's metal and 0.1 ± 0.2 from an O beside a vacancy. Beside a charged defect that was alone, with no free carriers, the shifts would be roughly 0.2 eV higher for each positive charge and lower for each negative one, which can be 100% of them, and that isn't added. The few drawn atoms leave the zero of the shifts with a hole unsure by about 0.04 eV, or 8% of a shift of 0.5 eV. In five defects' cells, a cutoff of 600 eV or four k-points moved r²SCAN's shifts by at most 0.01 eV, or 2% of their mean size. Between gases, such shifts were within about 5% of those of PySCF with all electrons, though each metal had only two or three gases. No larger cell was tried, and no second code has repeated a film.", "lab_check": "Against hydroxyls' measured O 1s shifts in eight crystalline hydroxides and oxyhydroxides, r²SCAN's were 14% (0.16 eV) off on average, mostly too small, which passes our bar of 25%. LAK's and HSE06's were 12% off. In amorphous InGaZnO₄, ZnGa₂O₄ and ZnAl₂O₄, seven separations of O 1s from a metal's line, less the same in that metal's own oxide, were 92% (0.23 eV) off in r²SCAN, which misses that bar, though the sources themselves scatter by 0.1 to 0.3 eV. The shifts of metal–metal bonds in GaSe and InSe had the right sign and were 33% too small, but are too few for a test. No shift at a vacancy or a hydride was checked.", "series": "XPS shifts: oxygen vacancies in amorphous In–Ga–Zn oxide (In:Ga:Zn = 1:1:2)", "cell": {"name": "cell 3, site 120", "atoms_with_no_defect": "In18 Ga18 Zn36 O90", "side_Å": 12.61, "film's_density_g/cm³": 5.67}, "charge": "0", "metals_about_the_vacant_site_in_the_perfect_film": "In2Zn2", "atoms_within_4_Å_of_the_defect_or_described_below,_by_their_numbers_in_this_cell,_xyz_in_Å": "the vacant site: 0.00 0.00 0.00; Zn 44: -0.90 1.31 -0.48; In 10: 0.45 -0.26 2.09; O 76: -0.80 1.36 1.53; In 5: -1.89 -0.66 -1.70; O 93: 2.53 0.57 -1.22; O 92: 0.48 2.78 -0.77; O 108: 2.37 -0.95 1.59; Zn 52: 1.28 0.23 -2.73; O 83: 1.89 1.87 1.48; Ga 19: 2.17 2.12 -0.32; O 126: -1.43 -2.66 -0.49; O 124: -1.15 -1.76 2.29; O 100: 0.06 -1.29 -2.91; Zn 71: 3.10 -1.06 -0.23; Zn 43: 0.06 -2.87 -1.60; O 123: 2.01 -2.45 -1.22; Zn 38: 0.16 3.12 1.38; O 73: -2.67 2.04 -0.89; O 142: -3.46 -0.53 0.58; Ga 22: -2.85 -1.05 2.19; O 97: 0.60 1.86 -3.41", "about_this_form": ["In r²SCAN this form's highest filled level lies 0.3 to 0.7 eV under the conduction edge. ", "The perfect film here is a lower form of the cell, to which the search for this defect led, though the drawn atoms are the first form's."], "atoms": [{"line": "O 1s of atom 73", "is": "the most changed O within 4 Å", "neighbours_(and_how_many_O_each_metal_has)": "Ga at 1.82 Å (4 O), Zn at 1.92 Å (4 O), Zn at 1.95 Å (3 O)", "from_the_defect_Å": 3.47, "in_the_perfect_film": "Ga at 1.91 Å (4 O), Zn at 1.98 Å (4 O), Zn at 2.11 Å (4 O), In at 2.45 Å (6 O), Zn at 2.45 Å (4 O)", "moved_from_there_Å": 0.56, "initial-state_shift_in_r²SCAN_eV": -0.5, "of_which_the_change_from_the_perfect_film_eV": -1.1, "shift_with_the_hole_eV": {"r²SCAN": -0.58, "LAK": -0.62, "HSE06": -0.65}}, {"line": "In 3d of atom 5", "is": "a metal with a share of the trapped electrons", "neighbours": "O at 2.08, 2.31, 2.38 and 2.38 Å; nearest metal Zn at 2.53 Å", "from_the_defect_Å": 2.63, "in_the_perfect_film": "O at 2.11, 2.13, 2.22, 2.23, 2.24 and 2.45 Å; nearest metal Zn at 2.86 Å", "moved_from_there_Å": 0.58, "s_electrons_gained_in_r²SCAN": 0.2, "initial-state_shift_in_r²SCAN_eV": 0.21, "of_which_the_change_from_the_perfect_film_eV": -0.06, "shift_with_the_hole_eV": {"r²SCAN": -0.4, "LAK": -0.41, "HSE06": -0.53}}, {"line": "Zn 2p of atom 44", "is": "a metal with a share of the trapped electrons", "neighbours": "O at 1.95, 2.01 and 2.03 Å; nearest metal In at 2.53 Å", "from_the_defect_Å": 1.66, "in_the_perfect_film": "O at 1.92, 1.93, 1.98 and 2.07 Å; nearest metal Ga at 2.91 Å", "moved_from_there_Å": 0.88, "s_electrons_gained_in_r²SCAN": 0.07, "initial-state_shift_in_r²SCAN_eV": 0.67, "of_which_the_change_from_the_perfect_film_eV": 0.57, "shift_with_the_hole_eV": {"r²SCAN": -0.22, "LAK": -0.33, "HSE06": -0.29}}], "other_atoms_within_4_Å": {"columns": "the atom (and its neighbours), its distance from the defect in Å, its initial-state shift in r²SCAN, and the change in that from the perfect film, in eV", "rows": ["In 10 (5 O) 2.16 0.63 0.82", "O 76 (InZn3) 2.19 0.10 0.34", "O 93 (GaZn3) 2.86 0.56 0.17", "O 92 (Ga2Zn2, was Ga2Zn) 2.92 0.48 0.50", "O 108 (InGaZn) 3.01 0.20 0.60", "Zn 52 (4 O) 3.02 0.21 0.02", "O 83 (InGa2Zn, was Ga2Zn) 3.04 0.28 0.21", "Ga 19 (4 O) 3.05 -0.01 0.25", "O 126 (InGaZn2) 3.06 -0.33 -0.15", "O 124 (InGaZn) 3.11 0.23 0.36", "O 100 (In2Zn3, was In2Zn2) 3.19 0.19 -0.06", "Zn 71 (4 O) 3.28 0.46 0.41", "Zn 43 (4 O) 3.29 0.17 -0.06", "O 123 (GaZn3) 3.40 0.20 -0.20", "Zn 38 (5 O) 3.41 0.32 -0.02", "O 142 (Ga2, was InGa2) 3.54 -0.33 -0.26", "Ga 22 (4 O) 3.74 -0.03 0.14", "O 97 (GaZn3) 3.93 -0.10 0.01"]}, "initial-state_shifts_in_r²SCAN_of_the_cell's_89_O": {"mean_change_from_the_perfect_film_of_the_12_within_4_Å_eV": 0.03, "greatest_eV": {"here": 1.08, "at_the_same_sites_in_the_perfect_film": 0.81}, "number_over_+0.8_eV": {"here": 1, "at_the_same_sites_in_the_perfect_film": 1}}, "mean_seconds_for_one_hole_on_16_vCPUs,_with_the_last_two_starting_from_r²SCAN's_orbitals": {"the start in PBEsol": 229, "r²SCAN": 404, "LAK": 513, "HSE06": 2497}, "run_times": ["r²SCAN ground state, with core levels and field gradients, in VASP, 2 runs (161 to 162 atoms): 475 to 715 s each on 16 vCPUs (AMD EPYC, Intel Xeon).", "single points with a core hole in r²SCAN, then LAK, then HSE06, in VASP, 3 runs (161 atoms): 2,915 to 4,899 s each on 16 vCPUs (AMD EPYC, Intel Xeon).", "LAK ground state, with core levels and field gradients, in VASP (161 atoms): 524 s on 16 vCPUs (Intel Xeon).", "HSE06 ground state, with core levels and field gradients, in VASP (161 atoms): 2,456 s on 16 vCPUs (Intel Xeon)."]}